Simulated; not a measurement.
{"formula": "Na5Mg2Tl4", "space_group": "P2/m", "property": "plasma frequency and Fermi velocity", "method": {"name": "r²SCAN", "program": "The DFT code and BoltzTraP2 26.3.1", "known_error": "In our tests on 28 metals, its plasma frequencies missed the measured ones by 13% in the median and were mostly too high, most of all in the magnets Fe and FeSn, at 1.7 and 2.6 times the measured."}, "notes": ["BoltzTraP2 interpolated the bands from 10824 irreducible k-points. The sums over the Fermi surface are at 300 K, without spin–orbit coupling. The plasma frequency is Drude's, unscreened. All electrons are taken to have one mean free path λ, which isn't calculated. Correlations that make electrons heavier are left out."], "structure": {"cell": {"a": 8.565, "b": 3.442, "c": 10.364, "beta": 95.13}, "sites": [["Na", "1a", 0, 0, 0], ["Na", "2m", 0.0336, 0, 0.3407], ["Na", "2m", 0.3567, 0, 0.8696], ["Mg", "2m", 0.4158, 0, 0.3661], ["Tl", "2n", 0.2768, 0.5, 0.5814], ["Tl", "2n", 0.2898, 0.5, 0.1402]], "relaxed_in": "r²SCAN", "starting_structure": "a calculated one from the Alexandria database"}, "values": {"plasma_frequency_eV": 4.54, "rms_fermi_velocity_1e5_m_per_s": 7.54, "resistivity_times_mean_free_path_1e-16_ohm_m2": 19.4, "lowest_plasma_frequency_eV": 2.97, "highest_plasma_frequency_eV": 6.3, "resistivity_times_mean_free_path_along_best_axis_1e-16_ohm_m2": 10.9, "resistivity_times_mean_free_path_along_worst_axis_1e-16_ohm_m2": 38.3}, "ground_state": {"method": "r²SCAN", "program": "dft", "energy_above_hull_meV_per_atom": 15, "magnetic_order": "none"}, "notes_on_the_results": {"notes": ["The plasma frequency is 6.30 eV along b, 3.65 at 2° from the normal to the ab plane and 2.97 at 2° from a, with a root mean square of 4.54. On their own k-mesh, these sums have 0.38 states per eV and atom at the Fermi level.", "The resistivity times λ is 10.9 × 10⁻¹⁶ Ω m² along b, 27.4 at 2° from the normal to the ab plane and 38.3 at 2° from a, with a harmonic mean of 19.4."]}, "run_times": {"this_property": ["r²SCAN single point with band energies, 15 runs (11 atoms, 144 k-points): from 13 s (bands at 195 k-points) to 2.5 min (bands at 2,706 k-points) on 16 vCPUs (Intel Xeon), summing to 11 min.", "BoltzTraP2, band interpolation and Boltzmann transport, 4 runs (11 atoms): from 4 s (6 bands, 78 irreducible k-points) to 10 s (7 bands, 1,360 irreducible k-points) on 4 vCPUs (AMD EPYC), summing to 28 s.", "BoltzTraP2, band interpolation and Boltzmann transport, 2 runs (11 atoms, 7 bands): 31 s (3,822 irreducible k-points) and 5.6 min (10,824 irreducible k-points) on 32 vCPUs (AMD EPYC).", "Together these used 6.3 vCPU-hours."]}}